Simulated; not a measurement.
{"formula": "Ba4O3", "space_group": "P-43m", "property": "point defect", "of": {"defect": "Cl on O's site"}, "method": {"name": "HSE06 supercell at one k-point, with the atoms held where r²SCAN+rVV10 left them after a search in PBEsol, and corrected for its size", "program": "VASP 6.6.1, with our DFT code for the band gap and the permittivities, our DFT code for the step to the valence-band top, and pydefect 0.10.1 for the correction", "known_error": "Twenty donors' levels were 0.13 eV from measured ones on average, but the eight deeper than 0.1 eV were 0.3 off and the worst 1.2. Any check of this hybrid's levels against measurement, here or in the notes, used r²SCAN's step from the supercell's highest filled level to the valence-band top. None was repeated with the hybrid's own step, which is used here. That step is calculated in our DFT code, and is taken to be the same in VASP."}, "notes": ["Charges from +1 to −3 were calculated, in a supercell of 56 atoms whose images lie 12.1 Å apart. There, at one mean-value k-point, away from Γ, VASP relaxed 20 defect structures with PBEsol, and then, with r²SCAN+rVV10, the best at each charge that the defect held. A relaxation stops, often at its first step in the second functional, once it is predicted to gain under 4 meV more in the first or 8 meV in the second, and that gain is counted. One that runs out of steps may have up to 50 meV left. The size correction (after Kumagai and Oba) uses a static permittivity of 18.0, from our DFT code's perturbation theory with r²SCAN. That functional gives this crystal a direct gap of only 0.55 eV, so the permittivity is a rough one, from a coarse k-mesh that avoids the points of high symmetry."], "caution": "Some of these results are doubtful; see the notes after them.", "structure": {"cell": {"a": 6.029}, "sites": [["Ba", "4e", 0.2673, 0.2673, 0.2673], ["O", "3c", 0, 0.5, 0.5]], "relaxed_in": "r²SCAN+rVV10", "starting_structure": "a calculated one from the Alexandria database"}, "values": {"host_band_gap_eV": 0.45, "stable_charges": [1, 0, -1], "transition_levels": [{"charges": "+1/0", "above_valence_band_eV": 0.1, "below_conduction_band_eV": 0.35}, {"charges": "0/-1", "above_valence_band_eV": 0.34, "below_conduction_band_eV": 0.11}]}, "ground_state": {"method": "r²SCAN+rVV10", "program": "our DFT code", "energy_above_hull_meV_per_atom": 123, "magnetic_order": "none"}, "notes_on_the_results": {"notes": ["VASP then ran HSE06 on four of the defect's structures and on the perfect cell, with the atoms held. Those are the states that were stable in r²SCAN or might become so, and the hybrid hasn't tested any other charge. The valence-band top is the perfect cell's highest level, moved by HSE06's own step from its k-point to the true top, and the gap of 0.5 eV is HSE06's by our DFT code. The step from the perfect cell's highest filled level to the valence-band top is 0.28 eV, by two HSE06 runs in our DFT code on r²SCAN+rVV10's structures: the perfect supercell at its one k-point, and the crystal's own cell on a k-mesh. Having only one k-point shifts that level, usually downwards through the exact exchange, and counting the step from it cancels that error.", "As the Fermi level rises through the gap, the defect's charge goes from +1 to 0, then −1. (+1/0) lies 0.10 eV above the valence-band top and 0.35 eV below the conduction-band bottom. (0/−1) lies 0.34 eV above the valence-band top and 0.11 eV below the conduction-band bottom.", "Counting from the valence-band top, the study from r²SCAN+rVV10's energies, in the same gap, has (0/−1) at 0.29 eV. That study's figures are by VASP.", "At a charge of +1, it has 4 Ba at 3.00 Å, where O had 4 Ba at 2.56 Å. At a charge of 0, with one unpaired electron and 60% of the atoms' spin on seven Ba, it has 6 Ba at 3.02 to 3.32 Å and 2 O at 3.14 Å, where O had 4 Ba at 2.56 Å (of which 1 Ba is now 5.14 Å away), and lies 2.4 Å off the site. At a charge of −1, with two unpaired electrons and 53% of the atoms' spin on four Ba, it has 6 Ba at 2.98 to 3.34 Å and 2 O at 3.15 Å, where O had 4 Ba at 2.56 Å (of which 1 Ba is now 5.08 Å away), and lies 2.4 Å off the site.", "Each charge's spin was chosen at a k-point that splits degenerate levels, and in PBEsol unless another came close there, so a higher one may be the true one. At a charge of 0 and −1 it has moved so far that it is really an interstitial beside a vacancy. Only the nearest neighbours are listed, so longer bonds may be left out.", "The level (+1/0) lies so near the valence-band top that the charge +1 may not be stable. The level (0/−1) lies so near the conduction-band bottom that the charge −1 may not be stable.", "The remaining notes are on the crystal's structure and ground state.", "Another structure of this formula, one from Alexandria in space group R-3m, lies 79 meV per atom below the crystal.", "In r²SCAN+rVV10, a gap as narrow as this crystal's is often half the real one, or less."]}, "run_times": {"this_property": ["Our DFT code, r²SCAN single point, 2 runs (7 atoms): 7 s (54 k-points) and 9 s (256 k-points) on 4 vCPUs (AMD EPYC).", "Our DFT code, r²SCAN single point with band energies, 3 runs (7 atoms, 5×5×5 k-mesh): from 8 s (bands at 10 k-points) to 16 s (bands at 28 k-points) on 4 vCPUs (AMD EPYC), summing to 38 s.", "Our DFT code, HSE06 single point with band energies (7 atoms, 5×5×5 k-mesh, bands at 3 k-points): 62 s on 16 vCPUs (Intel Xeon).", "Our DFT code, r²SCAN single point with band energies (7 atoms, 5×5×5 k-mesh, bands at 4 k-points): 5 s on 4 vCPUs (Intel Xeon).", "Our DFT code, r²SCAN DFPT permittivity and Born charges with their ground state (7 atoms, 54 k-points): 60 s on 4 vCPUs (Intel Xeon).", "Our DFT code, r²SCAN DFPT Γ-point phonons with their ground state (7 atoms, 54 k-points): 5.2 min on 4 vCPUs (Intel Xeon).", "pydefect, finite-size charge corrections, 25 runs: 2 to 3 s each on 4 vCPUs, summing to 54 s.", "Our DFT code, HSE06 single point of the perfect supercell for the step to the valence-band top (56 atoms, 1 k-point): 69 s on 16 vCPUs (Intel Xeon).", "Our DFT code, HSE06 single point with band edges for the step to the valence-band top (7 atoms, 64 k-points): 52 s on 16 vCPUs (Intel Xeon).", "Its runs, timed or not, include those on the perfect crystal, and the semilocal search for the defect's structures."]}}